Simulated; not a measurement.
{"formula": "CsMgMnCl6", "space_group": "C2", "property": "band gap", "method": {"name": "HSE06, without phonons or spin–orbit coupling", "program": "dft", "known_error": "In our tests on 44 magnetic insulators of 3d metals, HSE06 missed the measured gap, mostly an edge of absorption, by 0.7 eV on average, and was usually too wide."}, "notes": ["The least direct gap is taken within one spin.", "HSE06's band edges were sought on its k-mesh, at points where the ground state's bands lie at or near their edges, and where its own levels pointed to a narrower gap. So a place that symmetry doesn't fix is usually taken from those bands, and is only rough.", "Coordinates of k are in the reciprocal axes of the conventional cell.", "The remaining notes are on the crystal's structure and ground state.", "r²SCAN+U+rVV10 can choose the wrong magnetic order, or give one to a crystal that really has none."], "caution": "The crystal's structure or ground state is in some doubt; see the notes after the results.", "structure": {"cell": {"a": 6.513, "b": 10.634, "c": 7.801, "beta": 92.74}, "sites": [["Cs", "2a", 0, 0, 0], ["Mg", "2b", 0, 0.668, 0.5], ["Mn", "2b", 0, 0.3226, 0.5], ["Cl", "4c", 0.1339, 0.4814, 0.6741], ["Cl", "4c", 0.1773, 0.1734, 0.6675], ["Cl", "4c", 0.1901, 0.8054, 0.6963]], "relaxed_in": "r²SCAN+U+rVV10 (U = 1.7 eV on Mn)", "starting_structure": "a calculated one from the Alexandria database"}, "values": {"band_gap_eV": 1.87, "gap_type": "indirect", "valence_top_at": "Γ", "conduction_bottom_at": "near k = (0, 0.67, 0.5)", "least_direct_gap_eV": 1.92, "least_direct_gap_at": "near k = (0, 0.6, 0.5)", "sizes_of_the_largest_moments_within_atomic_spheres_μB": {"Mn": 3.75}}, "ground_state": {"method": "r²SCAN+U+rVV10", "program": "dft", "energy_above_hull_meV_per_atom": 52, "band_gap_eV": 0.78, "magnetic_order": "ferromagnetic", "kind_of_order_is_decided_in_this_method": false}, "notes_on_the_results": {"notes": ["Both edges belong to the majority spin.", "The remaining notes are on the crystal's structure and ground state.", "The magnetic order is undecided, since the lowest states are too close to rank with confidence."]}, "run_times": {"this_property": ["HSE06 single point with band energies (9 atoms, 30 k-points, bands at 6 k-points, spin-polarised): 34 s on 16 vCPUs (Intel Xeon)."]}}